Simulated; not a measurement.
{"formula": "Bi3GaS6", "space_group": "Cmc2_1", "property": "infrared spectrum", "method": {"name": "r²SCAN+rVV10, from the harmonic vibrations at Γ and the Born charges, with the response to a field in r²SCAN", "program": "dft", "known_error": "In our tests of r²SCAN on 200 measured infrared and Raman lines of 41 crystals, half of the frequencies were within 1.6% and nine in ten within 7%, soft ones worst, but no intensity was compared with a measurement."}, "notes": ["By symmetry, the optical modes are 13A2, seen in Raman spectra alone; and 16A1 + 12B1 + 16B2, seen in both Raman and infrared spectra.", "Only a few kinds of bond are examined in naming a mode's motion, so it may also stretch others.", "The lines are at their harmonic, transverse frequencies. Stability away from Γ wasn't calculated. Intensities are areas, averaged over directions and for a mole of the formula as it's written. A relative one has the largest as 100, and is null where symmetry forbids the line. Brackets give the direction of the field that is absorbed. Only the main shares of the kinetic energy are given.", "r²SCAN can greatly overstate the polar distortion of a salt of Pb or Bi, and the frequencies and the static permittivity may then be well off.", "The values leave out spin–orbit coupling.", "The remaining notes are on the crystal's structure and ground state.", "Without spin–orbit coupling, the gap in r²SCAN+rVV10 of a compound of Pb, Bi or Po can be far wider than the real one, as it is in PbTe and Bi₂Te₃.", "With spin–orbit coupling a gap in r²SCAN+rVV10 is usually too narrow, so it needn't be nearer the real one than the gap without."], "caution": "Some of these results are doubtful; see the notes after them.", "structure": {"cell": {"a": 10.984, "b": 13.597, "c": 6.538}, "sites": [["Bi", "4a", 0, 0.1019, 0], ["Bi", "8b", 0.1861, 0.3959, 0.0706], ["Ga", "4a", 0, 0.3022, 0.6146], ["S", "4a", 0, 0.2798, 0.2744], ["S", "4a", 0, 0.4553, 0.7572], ["S", "8b", 0.1608, 0.028, 0.2877], ["S", "8b", 0.1639, 0.2353, 0.7826]], "relaxed_in": "r²SCAN+rVV10", "starting_structure": "a calculated one from the Alexandria database"}, "values": {"infrared_active_lines": 44, "strongest_line_cm-1": 175, "its_intensity_km_per_mol": 1291, "total_intensity_km_per_mol": 8104, "highest_polar_longitudinal_frequency_cm-1": 373, "lines": [{"frequency_cm-1": 27, "symmetry": "A2", "relative_intensity": null, "raman_active": true, "kinetic_energy": "Bi 97%"}, {"frequency_cm-1": 34, "symmetry": "B2 (∥ b)", "relative_intensity": 11, "raman_active": true, "kinetic_energy": "Bi 93%"}, {"frequency_cm-1": 34, "symmetry": "B1 (∥ a)", "relative_intensity": 2, "raman_active": true, "kinetic_energy": "Bi 98%"}, {"frequency_cm-1": 37, "symmetry": "A2", "relative_intensity": null, "raman_active": true, "kinetic_energy": "Bi 97%"}, {"frequency_cm-1": 38, "symmetry": "A1 (∥ c)", "relative_intensity": 0, "raman_active": true, "kinetic_energy": "Bi 97%"}, {"frequency_cm-1": 44, "symmetry": "A1 (∥ c)", "relative_intensity": 4, "raman_active": true, "kinetic_energy": "Bi 94%"}, {"frequency_cm-1": 54, "symmetry": "B2 (∥ b)", "relative_intensity": 4, "raman_active": true, "kinetic_energy": "Bi 87%"}, {"frequency_cm-1": 57, "symmetry": "B1 (∥ a)", "relative_intensity": 0, "raman_active": true, "kinetic_energy": "Bi 89%"}, {"frequency_cm-1": 63, "symmetry": "A2", "relative_intensity": null, "raman_active": true, "kinetic_energy": "Bi 78%, Ga 16%"}, {"frequency_cm-1": 66, "symmetry": "B1 (∥ a)", "relative_intensity": 87, "raman_active": true, "kinetic_energy": "S 44%, Bi 31%, Ga 25%", "motion": "shifts GaS₄ groups"}, {"frequency_cm-1": 70, "symmetry": "A2", "relative_intensity": null, "raman_active": true, "kinetic_energy": "Bi 96%"}, {"frequency_cm-1": 73, "symmetry": "A1 (∥ c)", "relative_intensity": 0, "raman_active": true, "kinetic_energy": "Bi 56%, Ga 26%, S 18%"}, {"frequency_cm-1": 82, "symmetry": "B2 (∥ b)", "relative_intensity": 16, "raman_active": true, "kinetic_energy": "Bi 73%"}, {"frequency_cm-1": 86, "symmetry": "B2 (∥ b)", "relative_intensity": 19, "raman_active": true, "kinetic_energy": "Bi 58%, S 26%, Ga 16%"}, {"frequency_cm-1": 92, "symmetry": "B2 (∥ b)", "relative_intensity": 9, "raman_active": true, "kinetic_energy": "Bi 51%, Ga 28%, S 20%"}, {"frequency_cm-1": 96, "symmetry": "A1 (∥ c)", "relative_intensity": 31, "raman_active": true, "kinetic_energy": "S 40%, Bi 36%, Ga 25%", "motion": "shifts GaS₄ groups"}, {"frequency_cm-1": 101, "symmetry": "A2", "relative_intensity": null, "raman_active": true, "kinetic_energy": "Ga 42%, S 36%, Bi 22%", "motion": "shifts GaS₄ groups"}, {"frequency_cm-1": 110, "symmetry": "B1 (∥ a)", "relative_intensity": 6, "raman_active": true, "kinetic_energy": "Bi 66%, S 33%"}, {"frequency_cm-1": 111, "symmetry": "A1 (∥ c)", "relative_intensity": 2, "raman_active": true, "kinetic_energy": "Bi 52%, S 31%, Ga 17%"}, {"frequency_cm-1": 120, "symmetry": "B1 (∥ a)", "relative_intensity": 21, "raman_active": true, "kinetic_energy": "S 74%, Bi 26%", "motion": "stretches Bi–S"}, {"frequency_cm-1": 123, "symmetry": "A1 (∥ c)", "relative_intensity": 0, "raman_active": true, "kinetic_energy": "Bi 69%, S 22%"}, {"frequency_cm-1": 139, "symmetry": "B1 (∥ a)", "relative_intensity": 38, "raman_active": true, "kinetic_energy": "S 74%, Ga 18%"}, {"frequency_cm-1": 142, "symmetry": "B2 (∥ b)", "relative_intensity": 2, "raman_active": true, "kinetic_energy": "Bi 46%, S 30%, Ga 25%"}, {"frequency_cm-1": 147, "symmetry": "A2", "relative_intensity": null, "raman_active": true, "kinetic_energy": "S 98%", "motion": "turns GaS₄ groups"}, {"frequency_cm-1": 150, "symmetry": "A1 (∥ c)", "relative_intensity": 10, "raman_active": true, "kinetic_energy": "S 76%, Ga 20%", "motion": "stretches Bi–S"}, {"frequency_cm-1": 151, "symmetry": "B2 (∥ b)", "relative_intensity": 4, "raman_active": true, "kinetic_energy": "S 87%", "motion": "turns GaS₄ groups"}, {"frequency_cm-1": 158, "symmetry": "B2 (∥ b)", "relative_intensity": 56, "raman_active": true, "kinetic_energy": "S 86%", "motion": "stretches Bi–S"}, {"frequency_cm-1": 163, "symmetry": "A1 (∥ c)", "relative_intensity": 0, "raman_active": true, "kinetic_energy": "S 85%", "motion": "stretches Bi–S"}, {"frequency_cm-1": 163, "symmetry": "A2", "relative_intensity": null, "raman_active": true, "kinetic_energy": "S 96%", "motion": "stretches Bi–S"}, {"frequency_cm-1": 166, "symmetry": "A2", "relative_intensity": null, "raman_active": true, "kinetic_energy": "S 96%", "motion": "stretches Bi–S"}, {"frequency_cm-1": 172, "symmetry": "B1 (∥ a)", "relative_intensity": 45, "raman_active": true, "kinetic_energy": "S 83%", "motion": "bends GaS₄ groups"}, {"frequency_cm-1": 175, "symmetry": "A1 (∥ c)", "relative_intensity": 100, "raman_active": true, "kinetic_energy": "S 81%", "motion": "stretches Bi–S"}, {"frequency_cm-1": 177, "symmetry": "A2", "relative_intensity": null, "raman_active": true, "kinetic_energy": "S 93%", "motion": "stretches Bi–S"}, {"frequency_cm-1": 184, "symmetry": "B1 (∥ a)", "relative_intensity": 0, "raman_active": true, "kinetic_energy": "S 96%", "motion": "turns GaS₄ groups"}, {"frequency_cm-1": 184, "symmetry": "B2 (∥ b)", "relative_intensity": 25, "raman_active": true, "kinetic_energy": "S 86%", "motion": "stretches Bi–S"}, {"frequency_cm-1": 194, "symmetry": "B2 (∥ b)", "relative_intensity": 11, "raman_active": true, "kinetic_energy": "S 93%", "motion": "stretches Bi–S"}, {"frequency_cm-1": 196, "symmetry": "A1 (∥ c)", "relative_intensity": 0, "raman_active": true, "kinetic_energy": "S 97%", "motion": "stretches Bi–S"}, {"frequency_cm-1": 198, "symmetry": "A1 (∥ c)", "relative_intensity": 1, "raman_active": true, "kinetic_energy": "S 95%", "motion": "stretches Bi–S"}, {"frequency_cm-1": 205, "symmetry": "B1 (∥ a)", "relative_intensity": 1, "raman_active": true, "kinetic_energy": "S 99%", "motion": "stretches Bi–S"}, {"frequency_cm-1": 217, "symmetry": "A2", "relative_intensity": null, "raman_active": true, "kinetic_energy": "S 100%", "motion": "stretches Bi–S"}, {"frequency_cm-1": 222, "symmetry": "A2", "relative_intensity": null, "raman_active": true, "kinetic_energy": "S 93%", "motion": "stretches Bi–S"}, {"frequency_cm-1": 228, "symmetry": "B2 (∥ b)", "relative_intensity": 0, "raman_active": true, "kinetic_energy": "S 94%", "motion": "stretches Bi–S"}, {"frequency_cm-1": 230, "symmetry": "A1 (∥ c)", "relative_intensity": 14, "raman_active": true, "kinetic_energy": "S 84%, Ga 16%", "motion": "bends GaS₄ groups"}, {"frequency_cm-1": 236, "symmetry": "B1 (∥ a)", "relative_intensity": 10, "raman_active": true, "kinetic_energy": "S 98%", "motion": "stretches Bi–S"}, {"frequency_cm-1": 255, "symmetry": "B1 (∥ a)", "relative_intensity": 0, "raman_active": true, "kinetic_energy": "S 90%", "motion": "stretches Bi–S"}, {"frequency_cm-1": 260, "symmetry": "B2 (∥ b)", "relative_intensity": 4, "raman_active": true, "kinetic_energy": "S 90%", "motion": "bends GaS₄ groups"}, {"frequency_cm-1": 285, "symmetry": "A1 (∥ c)", "relative_intensity": 16, "raman_active": true, "kinetic_energy": "S 97%", "motion": "stretches Bi–S"}, {"frequency_cm-1": 292, "symmetry": "A2", "relative_intensity": null, "raman_active": true, "kinetic_energy": "S 98%", "motion": "stretches Bi–S"}, {"frequency_cm-1": 302, "symmetry": "B2 (∥ b)", "relative_intensity": 0, "raman_active": true, "kinetic_energy": "S 95%", "motion": "stretches Bi–S"}, {"frequency_cm-1": 318, "symmetry": "A1 (∥ c)", "relative_intensity": 0, "raman_active": true, "kinetic_energy": "S 74%, Ga 25%", "motion": "stretches Ga–S antisymmetrically"}, {"frequency_cm-1": 322, "symmetry": "B2 (∥ b)", "relative_intensity": 21, "raman_active": true, "kinetic_energy": "S 77%, Ga 23%", "motion": "stretches Ga–S antisymmetrically"}, {"frequency_cm-1": 324, "symmetry": "A2", "relative_intensity": null, "raman_active": true, "kinetic_energy": "S 76%, Ga 24%", "motion": "stretches Ga–S antisymmetrically"}, {"frequency_cm-1": 324, "symmetry": "B1 (∥ a)", "relative_intensity": 25, "raman_active": true, "kinetic_energy": "S 81%, Ga 19%", "motion": "stretches Ga–S antisymmetrically"}, {"frequency_cm-1": 332, "symmetry": "A1 (∥ c)", "relative_intensity": 11, "raman_active": true, "kinetic_energy": "S 98%", "motion": "stretches Ga–S symmetrically"}, {"frequency_cm-1": 334, "symmetry": "B2 (∥ b)", "relative_intensity": 0, "raman_active": true, "kinetic_energy": "S 98%", "motion": "stretches Ga–S"}, {"frequency_cm-1": 360, "symmetry": "A1 (∥ c)", "relative_intensity": 18, "raman_active": true, "kinetic_energy": "S 71%, Ga 28%", "motion": "stretches Ga–S antisymmetrically"}, {"frequency_cm-1": 360, "symmetry": "B2 (∥ b)", "relative_intensity": 0, "raman_active": true, "kinetic_energy": "S 74%, Ga 26%", "motion": "stretches Ga–S antisymmetrically"}]}, "ground_state": {"method": "r²SCAN+rVV10", "program": "dft", "energy_above_hull_meV_per_atom": 34, "magnetic_order": "none"}, "notes_on_the_results": {"notes": ["The second strongest line, at 66 cm⁻¹, is 87% as strong as the strongest, so a small error could make them change places.", "The Born charges, as means over directions and each element's atoms, are 5.68 for Bi, 2.66 for Ga and −3.28 for S. A line's dipole needn't follow from the mean Born charges, since their principal values run from 4.53 to 6.73 for Bi, from 2.05 to 3.84 for Ga and from −4.79 to −2.06 for S."]}, "run_times": {"this_property": ["r²SCAN+rVV10 finite-difference Γ-point phonons with their ground state (20 atoms, 36 k-points): 6.3 min on 16 vCPUs (Intel Xeon).", "r²SCAN DFPT permittivity and Born charges with their ground state (20 atoms, 36 k-points, further k-points of its own for the field's response): 52 s on 16 vCPUs (AMD EPYC).", "Together these used 1.9 vCPU-hours."]}}